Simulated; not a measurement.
{"formula": "RuGa2", "space_group": "Fddd", "property": "relaxed structure and ground state", "method": {"name": "r²SCAN+rVV10", "program": "dft", "in_general": "The crystal is relaxed with density functional theory in a plane-wave PAW code, using r²SCAN+rVV10, with spin. That is r²SCAN, a meta-GGA functional, with the nonlocal rVV10 term for dispersion forces. DFT starts from a learned potential's guess (PET-MAD or PET-OMat) where that lies near the starting structure, and from the starting structure too where the guess goes far. A few collinear magnetic orders are tried wherever a moment survives, and the relaxation keeps the starting symmetry unless such an order lowers it. All this is at 0 K, for perfectly ordered crystals, without zero-point energy, spin–orbit coupling or a Hubbard U."}, "structure": {"origin_choice": 2, "cell": {"a": 4.71, "b": 8.15, "c": 8.665}, "sites": [["Ru", "8a", 0.125, 0.125, 0.125], ["Ga", "16f", 0.125, 0.4558, 0.125]], "relaxed_in": "r²SCAN+rVV10", "starting_structure": "a calculated one from the Materials Project", "before_relaxation": {"space_group": "Fddd", "origin_choice": 2, "cell": {"a": 4.727, "b": 8.189, "c": 8.69}, "sites": [["Ru", "8a", 0.125, 0.125, 0.125], ["Ga", "16f", 0.125, 0.4559, 0.125]]}}, "values": {"volume_Å3_per_atom": 13.86, "density_g_per_cm3": 9.6, "formation_energy_eV_per_atom": -0.455, "cohesive_energy_eV_per_atom": 4.71, "band_gap_eV": 0.28, "least_direct_gap_eV": 1.16, "magnetic_order": "none"}, "notes_on_the_results": {"notes": ["Relaxed RuGa₂: space group Fddd, 6 atoms in the primitive cell, 13.86 Å³ per atom, 9.60 g/cm³", "Neighbours: Ru has 10 Ga (4 at 2.55, 2 at 2.70 and 4 at 2.73 Å) and 4 Ru at 3.20 Å. Ga has 5 Ru (2 at 2.55, 1 at 2.70 and 2 at 2.73 Å) and 5 Ga (2 at 2.57, 2 at 2.70 and 1 at 2.76 Å).", "Formation energy: −0.455 eV per atom, from hcp Ru (space group P6_3/mmc) and α-Ga (space group Cmce).", "Magnetism: no moments survive from a start with parallel spins.", "Band gap (r²SCAN+rVV10): 0.28 eV, indirect, from Γ to a point near k = (0.67, 0, 0). The least direct gap is 1.16 eV, at a point near k = (0, 0, 0.56). Here k is in the reciprocal axes of the conventional cell."]}, "run_times": {"this_calculation": ["r²SCAN+rVV10 single point, 4 runs (6 atoms): from 2 s (135 k-points, light settings) to 12 s (5×5×5 k-mesh, spin-polarised) on 4 vCPUs (Intel Xeon), summing to 27 s.", "r²SCAN+rVV10 relaxation (6 atoms, 6×6×6 k-mesh, 6 steps): 7 s on 4 vCPUs (AMD EPYC 9R45).", "r²SCAN+rVV10 single point with band energies, 3 runs (6 atoms, 256 k-points): from 4 s (bands at 15 k-points) to 15 s (bands at 259 k-points) on 4 vCPUs, summing to 25 s.", "Together these used 3.9 vCPU-minutes."]}}